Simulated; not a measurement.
{"formula": "Ca2CdAs2", "space_group": "Cmc2_1", "property": "electric field gradients and quadrupole couplings", "method": {"name": "r²SCAN+rVV10", "program": "dft", "known_error": "In our tests on 74 crystals, 83 quadrupole couplings of various elements lay typically 10% from the measured ones, and within 25% four times in five, though small ones can be far off."}, "notes": ["The gradients are for atoms at rest. Vzz is the tensor's principal value of largest size. A coupling is the size of eQVzz/h, for the isotope's tabulated quadrupole moment Q (Stone, IAEA, INDC(NDS)-0833, 2021). A site's number counts its element's sites in the structure's order.", "The remaining notes are on the crystal's structure and ground state.", "The gap in r²SCAN+rVV10 is typically 20 to 30% too narrow, by our tests."], "values": {"sites": {"Ca1": {"Vzz_1e21_V_per_m2": 0.99, "asymmetry": 0.13, "isotope": "43Ca", "quadrupole_coupling_size_MHz": 0.977, "highest_NQR_line_MHz": 0.209}, "Ca2": {"Vzz_1e21_V_per_m2": 1.65, "asymmetry": 0.14, "isotope": "43Ca", "quadrupole_coupling_size_MHz": 1.63, "highest_NQR_line_MHz": 0.349}, "Cd": {"Vzz_1e21_V_per_m2": 5.49, "asymmetry": 0.54}, "As1": {"Vzz_1e21_V_per_m2": -11.0, "asymmetry": 0.11, "Vzz_axis": "at 84° to its shortest bond (to Cd)", "isotope": "75As", "quadrupole_coupling_size_MHz": 82.7, "highest_NQR_line_MHz": 41.4}, "As2": {"Vzz_1e21_V_per_m2": 10.9, "asymmetry": 0.7, "Vzz_axis": "at 38° to its shortest bond (to Cd)", "isotope": "75As", "quadrupole_coupling_size_MHz": 82.3, "highest_NQR_line_MHz": 44.4}}}, "structure": {"cell": {"a": 4.298, "b": 16.37, "c": 7.125}, "sites": [["Ca", "4a", 0, 0.0327, 0], ["Ca", "4a", 0, 0.2001, 0.3433], ["Cd", "4a", 0, 0.4015, 0.1643], ["As", "4a", 0, 0.1807, 0.7708], ["As", "4a", 0, 0.4356, 0.7879]], "relaxed_in": "r²SCAN+rVV10", "starting_structure": "a measured one from the Crystallography Open Database"}, "ground_state": {"method": "r²SCAN+rVV10", "program": "dft", "energy_above_hull_meV_per_atom": 0, "magnetic_order": "none"}, "notes_on_the_results": {"notes": ["By Löwdin's projections, As1's p orbital along the axis of Vzz holds 1.54 electrons, and the two across it 1.44 each on average; As2's p orbital along the axis of Vzz holds 1.40 electrons, and the two across it 1.49 each on average. These counts move charge from anions to cations, so they compare only between sites with like neighbours, and to about 0.03 electron. In our tests an imbalance of under 0.2 electron followed the gradient poorly."]}, "run_times": {"this_property": ["r²SCAN+rVV10 single point with electric field gradients (10 atoms, 162 k-points): 31 s on 4 vCPUs (AMD EPYC).", "r²SCAN+rVV10 single point (10 atoms, 162 k-points): 46 s on 4 vCPUs (AMD EPYC).", "Together these used 5.1 vCPU-minutes."]}}